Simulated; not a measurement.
{"material": "amorphous Si₆₅N₁₈O₉C₈ at 2.671 g/cm³", "family": "covalent amorphous films", "design": {"base": "Si", "second": "N", "second_percent": 18, "third": "C", "third_percent": 8, "fourth": "O", "fourth_percent": 9, "packing": 104}, "nominal_atomic_percent": {"C": 8.0, "N": 18.0, "O": 9.0, "Si": 65.0}, "method": "One cell of this glass, which learned potentials quenched from the melt and DFT then relaxed. One cell's values scatter about the glass's. Springs hindered gas molecules from forming while it was hot, and where there is Si they also hinder any O from bonding to C or H. The density is an input. So fast a quench leaves far more dangling bonds than a real film has, and the composition may really crystallise or unmix. VASP then calculated the cells in r²SCAN+rVV10 at one k-point, without spin. A learned potential proposes how the ions follow a strain or a field, and directions in which it slides are pinned. That can leave one cell's modulus a fifth too high. The moduli are Voigt's averages, an upper bound. Neighbours are counted within 0.4 Å of the sum of their covalent radii but not across four-membered rings, and their means are over the atoms other than hydrogen. The mean bond length averages each kind of bond's median, and leaves out bonds to hydrogen. The formation energy is from the elements' crystals and molecules, with no correction. The electrons' responses are plain r²SCAN's. The spectrum is of independent electrons on a finer mesh, with the empty bands raised by HSE06's shift. The index is at 633 nm, from ε∞ in a finite field, with that spectrum's dispersion.", "check_against_measurements": {"summary": "Against measurements on deposited films, at their measured densities, this method's mean error, and its root-mean-square error in a change, were: Young's modulus 15% high and 31% (9 cases, and 4 with no value); index 31% high and 76% (10 cases, and 7 with no value); dielectric constant κ 4% low and 23% (13 cases, and 1 with no value). Over amorphous materials of all sorts, they were 1% high and 2% for 50 bond lengths, and 1% high and 13% for 53 coordination numbers. The index did no better than predicting no change. No formation energy or thermal conductivity was compared.", "properties": {"Young's modulus": {"bar": "missed, with an error in a change of 31%, against a bar of 22% and 143% for predicting no change", "least_change_taken_as_resolved": "37%"}, "dielectric constant κ": {"bar": "missed, with an error in a change of 23%, against a bar of 15% and 40% for predicting no change", "least_change_taken_as_resolved": "27%"}, "mean bond length": {"bar": "missed, with an error in a change of 2.7% among films, against a bar of 2% and 22% for predicting no change", "least_change_taken_as_resolved": "4%"}, "mean coordination number": {"bar": "missed, with an error in a change of 13% (15% among films), against a bar of 10% and 69% for predicting no change", "least_change_taken_as_resolved": "17%"}}, "failed": {"refractive index": "an error in a change of 76%, against a bar of 3.5% and 18% for predicting no change"}}, "atoms_in_the_cell": {"C": 8, "N": 18, "O": 9, "Si": 65}, "density_g_per_cm3": 2.671, "youngs_modulus_gpa": 172.347, "mean_coordination": 3.64, "mean_bond_length_angstrom": 2.03, "formation_energy_ev_per_atom": -0.507, "pressure_gpa": 0.2, "static_dielectric_constant": 12.625, "refractive_index": 3.331, "bulk_modulus_gpa": 108.408, "shear_modulus_gpa": 69.774, "electronic_dielectric_constant": 9.211, "hse06_gap_between_levels_at_gamma_ev": 1.265, "failures": [], "structure_from_the_learned_potential": {"cubic_cell_side_angstrom": 11.295, "positions_angstrom": {"C": [[11.042, 9.937, 9.739], [9.755, 8.019, 7.884], [1.917, 5.254, 1.021], [3.193, 3.285, 2.352], [10.754, 0.767, 5.367], [5.252, 3.18, 9.224], [6.94, 7.316, 8.063], [3.325, 8.753, 2.712]], "N": [[3.958, 9.7, 0.269], [6.685, 9.306, 0.269], [5.158, 7.072, 0.969], [5.199, 11.154, 1.849], [1.019, 10.22, 4.012], [7.981, 7.042, 1.32], [2.085, 8.018, 5.264], [8.158, 1.138, 2.368], [2.704, 0.391, 2.318], [10.095, 3.514, 9.094], [0.338, 7.834, 2.954], [7.78, 0.718, 5.515], [8.246, 10.159, 9.442], [9.05, 2.899, 6.602], [0.82, 9.798, 7.101], [9.926, 0.343, 7.676], [7.301, 9.593, 6.882], [8.915, 3.197, 0.552]], "O": [[5.73, 0.336, 10.355], [6.239, 8.602, 2.852], [1.434, 1.161, 7.453], [3.237, 10.45, 5.867], [9.735, 1.063, 10.284], [6.068, 0.99, 7.524], [2.484, 5.732, 3.898], [7.679, 2.228, 9.569], [6.352, 2.277, 0.505]], "Si": [[0.071, 8.79, 8.389], [10.071, 7.708, 3.801], [9.263, 7.62, 0.19], [1.894, 4.64, 2.81], [6.362, 4.106, 2.724], [9.15, 2.586, 10.197], [8.31, 9.697, 11.113], [11.03, 5.379, 5.827], [10.493, 3.535, 7.355], [3.671, 10.388, 1.935], [1.515, 2.719, 6.785], [3.909, 3.278, 5.978], [1.25, 0.425, 3.18], [5.159, 6.815, 8.472], [9.636, 6.634, 9.248], [5.319, 0.661, 3.419], [7.635, 3.961, 6.577], [4.078, 5.621, 6.572], [1.7, 7.046, 9.061], [7.554, 0.339, 3.831], [0.621, 9.969, 11.292], [0.091, 7.996, 1.191], [4.88, 8.499, 3.831], [5.494, 5.339, 0.793], [1.949, 4.672, 8.412], [10.661, 10.519, 4.425], [5.554, 10.563, 0.283], [9.058, 11.118, 1.558], [2.741, 10.104, 10.274], [11.15, 4.863, 9.5], [0.451, 4.367, 0.348], [5.926, 4.917, 9.763], [3.419, 8.505, 8.528], [7.117, 7.904, 6.271], [8.058, 8.889, 8.274], [7.341, 5.255, 4.427], [11.207, 0.452, 1.328], [2.698, 1.224, 10.338], [7.707, 5.617, 8.411], [4.741, 10.477, 5.13], [3.448, 3.334, 9.781], [9.852, 4.288, 1.635], [11.062, 4.03, 3.726], [9.535, 7.261, 6.113], [2.094, 6.273, 5.44], [0.229, 0.127, 6.988], [2.73, 1.826, 1.333], [6.58, 11.103, 6.449], [4.54, 2.91, 3.611], [3.469, 4.288, 0.716], [9.222, 1.216, 6.3], [8.809, 9.673, 3.394], [3.681, 7.962, 0.996], [6.555, 7.986, 1.373], [5.68, 2.639, 7.397], [6.212, 1.929, 10.218], [1.686, 8.657, 3.697], [9.737, 11.065, 9.275], [7.61, 2.563, 1.541], [0.591, 2.077, 4.652], [2.362, 9.223, 6.523], [5.563, 6.664, 5.039], [8.744, 6.124, 2.64], [0.805, 2.094, 0.068], [1.813, 6.888, 0.155]]}}, "structure_relaxed_by_dft": {"cubic_cell_side_angstrom": 11.295, "positions_angstrom": {"C": [[11.016, 9.955, 9.755], [9.74, 8.022, 7.885], [1.921, 5.245, 1.027], [3.199, 3.271, 2.349], [10.752, 0.764, 5.329], [5.231, 3.179, 9.228], [6.929, 7.317, 8.092], [3.334, 8.734, 2.724]], "N": [[3.966, 9.672, 0.263], [6.686, 9.303, 0.271], [5.176, 7.065, 1.0], [5.199, 11.14, 1.847], [1.051, 10.228, 4.024], [8.017, 7.073, 1.33], [2.089, 7.994, 5.276], [8.155, 1.145, 2.358], [2.703, 0.372, 2.29], [10.085, 3.559, 9.089], [0.336, 7.842, 2.98], [7.766, 0.718, 5.504], [8.221, 10.182, 9.42], [9.061, 2.892, 6.615], [0.809, 9.76, 7.093], [9.922, 0.316, 7.642], [7.251, 9.582, 6.854], [8.9, 3.231, 0.564]], "O": [[5.743, 0.334, 10.359], [6.241, 8.597, 2.877], [1.461, 1.091, 7.402], [3.237, 10.434, 5.874], [9.71, 1.089, 10.257], [6.094, 0.982, 7.544], [2.512, 5.699, 3.904], [7.667, 2.273, 9.598], [6.33, 2.273, 0.522]], "Si": [[0.063, 8.799, 8.415], [10.067, 7.736, 3.823], [9.298, 7.661, 0.183], [1.903, 4.621, 2.807], [6.349, 4.112, 2.738], [9.152, 2.623, 10.199], [8.303, 9.705, 11.087], [11.048, 5.352, 5.852], [10.545, 3.491, 7.362], [3.674, 10.364, 1.928], [1.514, 2.67, 6.77], [3.906, 3.25, 6.0], [1.296, 0.453, 3.204], [5.137, 6.826, 8.488], [9.633, 6.642, 9.252], [5.304, 0.635, 3.412], [7.649, 3.944, 6.609], [4.021, 5.596, 6.622], [1.687, 7.079, 9.129], [7.551, 0.337, 3.816], [0.633, 9.985, 0.003], [0.111, 8.03, 1.215], [4.882, 8.486, 3.852], [5.5, 5.338, 0.793], [1.96, 4.737, 8.396], [10.674, 10.615, 4.256], [5.549, 10.557, 0.283], [9.059, 11.154, 1.503], [2.753, 10.109, 10.259], [11.165, 4.9, 9.5], [0.452, 4.378, 0.328], [5.93, 4.91, 9.769], [3.42, 8.494, 8.53], [7.094, 7.871, 6.283], [8.043, 8.907, 8.263], [7.343, 5.247, 4.434], [11.211, 0.463, 1.345], [2.664, 1.216, 10.325], [7.722, 5.607, 8.424], [4.715, 10.482, 5.114], [3.418, 3.338, 9.771], [9.856, 4.315, 1.637], [11.057, 4.012, 3.721], [9.553, 7.241, 6.118], [2.089, 6.251, 5.432], [0.227, 0.089, 6.952], [2.75, 1.813, 1.298], [6.554, 11.117, 6.429], [4.551, 2.893, 3.617], [3.467, 4.266, 0.695], [9.228, 1.211, 6.28], [8.822, 9.686, 3.325], [3.683, 7.944, 1.014], [6.574, 7.997, 1.386], [5.695, 2.63, 7.409], [6.197, 1.934, 10.228], [1.704, 8.658, 3.706], [9.726, 11.085, 9.257], [7.592, 2.58, 1.543], [0.636, 2.098, 4.652], [2.352, 9.202, 6.527], [5.529, 6.612, 5.066], [8.747, 6.144, 2.665], [0.801, 2.107, 0.09], [1.8, 6.899, 0.196]]}}, "run_times": ["melt and quenches on learned NEPs in LAMMPS, and an anneal on PET-MAD-S 1.6, 6 runs (100 atoms): 5,351 to 5,626 s each on 4 vCPUs (AMD EPYC).", "r²SCAN+rVV10 relaxation in VASP, 6 runs (100 atoms): 267 to 727 s each on 16 vCPUs (AMD EPYC, Intel Xeon).", "r²SCAN response to a field in VASP, 3 runs (100 atoms): 1,166 to 1,552 s each on 16 vCPUs (AMD EPYC, Intel Xeon).", "r²SCAN response to a field in VASP (again, by damped steps, as the Born charges had missed their sum rule) (100 atoms): 3,975 s on 16 vCPUs (Intel Xeon).", "r²SCAN+rVV10 force constants in VASP, 3 runs (100 atoms): 440 to 552 s each on 16 vCPUs (AMD EPYC, Intel Xeon).", "r²SCAN+rVV10 elastic constants in VASP, 6 runs (100 atoms): 774 to 1,257 s each on 16 vCPUs (AMD EPYC, Intel Xeon).", "HSE06 levels in VASP, 4 runs (100 atoms): 120 to 135 s each on 16 vCPUs (AMD EPYC).", "r²SCAN optical spectrum in VASP, 4 runs (100 atoms): 302 to 489 s each on 16 vCPUs (AMD EPYC).", "r²SCAN response to a field in VASP (again, by damped steps, as the Born charges had missed their sum rule), with no result: 11,747 s on 16 vCPUs (AMD EPYC).", "r²SCAN response to a field in VASP, with no result: 81 s on 16 vCPUs (AMD EPYC)."]}